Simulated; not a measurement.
{"material": "amorphous Si₉₄Zr₆ oxynitride with 22% N", "family": "silicate glasses and oxynitrides", "design": {"base": "Si", "second": "Zr", "second_percent": 6, "third": null, "third_percent": 0, "fourth": null, "fourth_percent": 0, "nitrogen": 22}, "nominal_atomic_percent": {"N": 14.15, "O": 50.16, "Si": 33.55, "Zr": 2.14}, "method": "One cell of this glass, which learned potentials quenched from the melt and DFT then relaxed. One cell's values scatter about the glass's. Springs kept the hot anions from pairing. So fast a quench leaves more disorder than a real glass has, and the composition may really crystallise or unmix. VASP then calculated the cells in r²SCAN+rVV10 at one k-point, without spin. A cell counts as relaxed if no force is over 0.15 eV/Å. A learned potential proposes how the ions follow a strain or a field, and directions in which it slides are pinned. That can leave one cell's modulus a fifth too high. The moduli are Voigt's averages, an upper bound. Neighbours are counted within 1.32 times the cation's usual distance to its three nearest anions, and their means are over the cations. The mean bond length averages each kind of bond's median. The formation energy is from the elements' crystals and molecules, whose runs had their own cutoff and k-meshes, with no correction. The electrons' responses are plain r²SCAN's. The spectrum is of independent electrons on a finer mesh, with the empty bands raised by HSE06's shift. Tauc's line is fitted where α is 30,000 to 200,000 per cm, and no gap is given where it ends well below the cells' lowest transitions. The index is at 633 nm, from ε∞ in a finite field, with that spectrum's dispersion.", "check_against_measurements": {"summary": "Against measurements on dense films and bulk glasses of oxides and oxynitrides, this method's mean error, and its root-mean-square error in a change, were: density 1% low and 5% (45 cases); Young's modulus 18% low and 21% (29 cases); index 1% high and 3% (34 cases); dielectric constant κ 3% low and 37% (76 cases); Tauc gap 13% low and 23% (31 cases, and 1 with no value). Over amorphous materials of all sorts, they were 1% high and 2% for 50 bond lengths, and 1% high and 13% for 53 coordination numbers. No formation energy or thermal conductivity was compared.", "properties": {"density": {"bar": "met", "least_change_taken_as_resolved": "12%"}, "Young's modulus": {"bar": "missed, with an error in a change of 21% (23% among films), against a bar of 11% and 64% for predicting no change", "least_change_taken_as_resolved": "26%"}, "refractive index": {"bar": "missed, with an error in a change of 4.1% among films, against a bar of 3.5% and 19% for predicting no change", "least_change_taken_as_resolved": "7%"}, "dielectric constant κ": {"bar": "missed, with an error in a change of 37% (45% among films), against a bar of 15% and 90% for predicting no change", "least_change_taken_as_resolved": "57%"}, "Tauc gap": {"bar": "missed, with an error in a change of 23%, against a bar of 9% and 39% for predicting no change", "least_change_taken_as_resolved": "26%"}, "mean bond length": {"bar": "missed, with an error in a change of 2.7% among films, against a bar of 2% and 22% for predicting no change", "least_change_taken_as_resolved": "4%"}, "mean coordination number": {"bar": "missed, with an error in a change of 13% (15% among films), against a bar of 10% and 69% for predicting no change", "least_change_taken_as_resolved": "17%"}}}, "atoms_in_the_cell": {"N": 14, "O": 49, "Si": 33, "Zr": 2}, "density_g_per_cm3": 2.394, "youngs_modulus_gpa": 84.155, "mean_coordination": 4.029, "mean_bond_length_angstrom": 1.688, "formation_energy_ev_per_atom": -2.448, "static_dielectric_constant": 4.852, "refractive_index": 1.589, "tauc_gap_ev": 4.553, "bulk_modulus_gpa": 53.189, "shear_modulus_gpa": 34.035, "electronic_dielectric_constant": 2.479, "hse06_gap_between_levels_at_gamma_ev": 3.518, "failures": [], "structure_from_the_learned_potential": {"cubic_cell_side_angstrom": 11.335, "positions_angstrom": {"N": [[5.106, 4.432, 0.123], [4.347, 6.47, 2.047], [10.101, 2.656, 5.967], [11.312, 7.042, 4.244], [6.633, 5.381, 6.575], [5.568, 8.034, 0.045], [3.675, 0.608, 4.804], [6.192, 0.471, 11.155], [6.515, 11.271, 4.69], [5.853, 3.7, 8.636], [0.588, 7.721, 10.758], [1.269, 5.838, 6.023], [3.348, 7.233, 10.728], [6.931, 9.889, 1.85]], "O": [[9.205, 6.688, 9.565], [9.884, 6.23, 6.425], [5.672, 1.353, 7.049], [1.235, 8.465, 1.972], [0.884, 0.741, 5.456], [6.59, 4.96, 2.491], [9.112, 8.695, 3.962], [1.895, 10.307, 3.689], [4.959, 8.419, 8.721], [3.867, 5.395, 7.321], [8.097, 8.674, 10.888], [7.685, 2.739, 6.637], [5.537, 5.998, 9.276], [8.106, 0.282, 6.77], [1.594, 5.088, 10.775], [9.414, 3.266, 2.334], [5.786, 7.903, 6.312], [10.129, 7.83, 1.745], [5.18, 0.59, 2.42], [0.025, 4.395, 3.845], [7.622, 4.899, 10.523], [9.21, 4.312, 8.537], [7.498, 1.62, 9.007], [2.385, 5.455, 3.54], [0.076, 1.92, 3.409], [10.281, 1.324, 0.913], [10.056, 9.038, 9.131], [0.447, 6.011, 1.469], [0.241, 8.379, 6.702], [3.03, 7.965, 3.912], [10.279, 4.714, 10.96], [0.551, 3.495, 1.354], [9.483, 0.662, 4.714], [9.711, 10.419, 1.802], [4.602, 6.047, 4.802], [2.23, 10.221, 6.374], [6.891, 6.946, 4.225], [1.333, 9.42, 8.776], [1.729, 6.287, 8.629], [11.307, 10.37, 10.981], [2.803, 7.847, 7.026], [9.036, 6.04, 3.287], [7.416, 7.242, 1.636], [7.585, 8.338, 8.298], [5.998, 10.23, 7.308], [3.608, 9.103, 1.707], [8.865, 11.328, 10.62], [8.113, 2.429, 0.016], [7.818, 1.027, 2.152]], "Si": [[5.04, 0.361, 4.008], [6.096, 4.525, 10.161], [4.87, 7.432, 9.954], [2.418, 9.053, 2.862], [5.363, 5.235, 1.474], [4.101, 7.782, 0.895], [8.707, 8.219, 9.466], [7.494, 6.278, 2.904], [0.16, 9.173, 9.88], [10.956, 1.542, 4.9], [3.622, 6.494, 3.615], [0.362, 4.779, 0.417], [6.496, 0.079, 6.376], [11.018, 3.299, 2.702], [6.006, 6.542, 5.493], [6.141, 8.703, 7.654], [5.426, 5.102, 7.729], [10.058, 11.129, 0.383], [9.926, 7.445, 3.328], [8.804, 1.545, 6.052], [2.237, 11.196, 5.063], [0.974, 5.614, 4.307], [7.589, 1.055, 10.523], [9.108, 5.138, 9.937], [6.597, 2.339, 7.912], [8.886, 2.058, 1.376], [2.47, 6.261, 7.182], [1.835, 6.605, 10.205], [7.034, 8.581, 0.774], [11.252, 6.988, 5.97], [0.24, 7.58, 1.098], [6.401, 0.148, 1.401], [1.67, 9.01, 7.226]], "Zr": [[8.948, 4.51, 6.663], [8.406, 10.444, 3.282]]}}, "structure_relaxed_by_dft": {"cubic_cell_side_angstrom": 11.317, "positions_angstrom": {"N": [[5.089, 4.399, 0.127], [4.335, 6.458, 2.046], [10.079, 2.644, 5.96], [11.295, 7.017, 4.227], [6.629, 5.38, 6.56], [5.552, 8.032, 0.049], [3.663, 0.673, 4.784], [6.211, 0.451, 11.128], [6.485, 11.261, 4.678], [5.853, 3.7, 8.623], [0.582, 7.704, 10.736], [1.268, 5.83, 6.013], [3.338, 7.212, 10.711], [6.916, 9.853, 1.87]], "O": [[9.18, 6.683, 9.534], [9.868, 6.248, 6.422], [5.652, 1.37, 7.031], [1.184, 8.502, 1.977], [0.881, 0.735, 5.473], [6.566, 4.92, 2.495], [9.098, 8.66, 3.964], [1.899, 10.304, 3.706], [4.94, 8.384, 8.685], [3.868, 5.387, 7.322], [8.093, 8.67, 10.874], [7.664, 2.743, 6.603], [5.538, 5.991, 9.273], [8.079, 0.28, 6.758], [1.584, 5.066, 10.745], [9.379, 3.242, 2.374], [5.813, 7.918, 6.278], [10.087, 7.781, 1.724], [5.163, 0.581, 2.4], [0.016, 4.373, 3.855], [7.607, 4.891, 10.513], [9.183, 4.305, 8.511], [7.511, 1.626, 8.981], [2.387, 5.417, 3.541], [0.084, 1.9, 3.413], [10.266, 1.32, 0.943], [10.053, 9.034, 9.111], [0.487, 6.011, 1.476], [0.27, 8.396, 6.654], [2.985, 7.942, 3.907], [10.253, 4.731, 10.957], [0.533, 3.486, 1.359], [9.463, 0.649, 4.705], [9.7, 10.378, 1.798], [4.591, 6.05, 4.805], [2.277, 10.226, 6.372], [6.883, 6.927, 4.195], [1.354, 9.4, 8.759], [1.715, 6.296, 8.606], [11.312, 10.354, 10.967], [2.818, 7.832, 6.999], [9.021, 5.994, 3.274], [7.403, 7.198, 1.611], [7.574, 8.356, 8.283], [5.957, 10.235, 7.307], [3.586, 9.086, 1.713], [8.889, 0.007, 10.587], [8.112, 2.423, 0.02], [7.792, 1.008, 2.156]], "Si": [[5.017, 0.378, 3.988], [6.08, 4.518, 10.152], [4.857, 7.427, 9.942], [2.392, 9.046, 2.863], [5.33, 5.198, 1.483], [4.086, 7.771, 0.897], [8.699, 8.22, 9.448], [7.48, 6.24, 2.88], [0.177, 9.158, 9.862], [10.939, 1.536, 4.907], [3.607, 6.48, 3.612], [0.363, 4.774, 0.424], [6.465, 0.089, 6.366], [10.993, 3.279, 2.71], [6.007, 6.541, 5.474], [6.127, 8.706, 7.638], [5.425, 5.097, 7.718], [10.062, 11.109, 0.389], [9.906, 7.405, 3.315], [8.78, 1.545, 6.042], [2.248, 11.204, 5.066], [0.975, 5.591, 4.304], [7.597, 1.05, 10.496], [9.088, 5.133, 9.917], [6.591, 2.344, 7.898], [8.861, 2.046, 1.392], [2.47, 6.248, 7.166], [1.826, 6.587, 10.185], [7.025, 8.558, 0.775], [11.241, 6.992, 5.952], [0.233, 7.573, 1.095], [6.39, 0.126, 1.392], [1.7, 9.007, 7.205]], "Zr": [[8.927, 4.527, 6.632], [8.401, 10.409, 3.292]]}}, "run_times": ["melt and quench on the learned potential PET-MAD-S 1.6 (with VASP's single points, to correct its pressure), 6 runs (98 to 101 atoms): 3,751 to 7,976 s each on 4 vCPUs (AMD EPYC, Intel Xeon).", "r²SCAN+rVV10 relaxation in VASP, 6 runs (98 to 101 atoms): 259 to 1,425 s each on 16 vCPUs (AMD EPYC, Intel Xeon).", "r²SCAN response to a field in VASP, 4 runs (98 to 101 atoms): 1,181 to 1,474 s each on 16 vCPUs (AMD EPYC, Intel Xeon).", "r²SCAN+rVV10 force constants in VASP, 4 runs (98 to 101 atoms): 571 to 993 s each on 16 vCPUs (AMD EPYC, Intel Xeon).", "r²SCAN+rVV10 elastic constants in VASP, 6 runs (98 to 101 atoms): 657 to 1,297 s each on 16 vCPUs (AMD EPYC, Intel Xeon).", "HSE06 levels in VASP, 4 runs (98 to 101 atoms): 119 to 182 s each on 16 vCPUs (AMD EPYC).", "r²SCAN optical spectrum in VASP, 4 runs (98 to 101 atoms): 386 to 689 s each on 16 vCPUs (AMD EPYC, Intel Xeon).", "r²SCAN response to a field in VASP (again, by damped steps, as the Born charges had missed their sum rule), 2 runs (98 atoms): 1,313 to 1,850 s each on 16 vCPUs (AMD EPYC, Intel Xeon)."]}